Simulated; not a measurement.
{"material": "amorphous SiO₂/largely crystalline HfO₂ with an oxide layer of 50% Ba and 50% Tl", "family": "dipole layers between amorphous silica and largely crystalline hafnia", "design": {"dopant": "Tl", "codopant": "Ba", "share": 50}, "added_cations_1e14_per_cm2": {"Ba": 3.63, "Tl": 3.63}, "method": "Learned potentials made this structure. NEP89 quenched the two films, and PET-MAD relaxed them, and then, with every mass set to 25 u, melted the middle of the stack at 5000 K, held it at 3200 K for 4.5 ps, cooled it to 1400 K in 9 ps and then to 100 K, and relaxed it. r²SCAN at 500 eV (PAW, Γ point, dipole correction) then relaxed it for up to 12 steps, towards 0.12 eV/Å. Atoms tagged 0 stayed where the potentials put them, and those tagged 2 moved as one body. The undoped stacks' and crystalline oxides' values were calculated beforehand in the DFT code, with the same PAW files. A threshold shift is the vacuum step of a blank, which is the same stack with a layer of HfO₂, less this stack's.", "check_against_measurements": "This method missed its check: for six elements, differences between mean shifts were 0.32 V off, where 0.25 was allowed and predicting no change gives 0.44. That supports a large change's direction, and not its size. The other quantities are unchecked. No measured shift was compared for Ba. No measured shift was compared for Tl.", "limits": "There is no silicon channel, gate metal or fixed charge, and the layer was put at the interface by hand. The potentials have no explicit long-range electrostatics. PET-MAD's energies favour large dipoles more than r²SCAN's do, so it probably exaggerates differences between layers. The slab's free faces can set its gap. The melt's height is fixed by an assumed volume for each oxide, which the added thickness mostly repeats.", "note": "This is one small glass. Its step scatters from glass to glass by 0.6 to 1.2 V, depending on the layer, so only the mean of many is a prediction. A state's shares are as the DFT code divides it among the atoms, and another division would give other shares.", "zero_of_the_shifts": "The blank only adds HfO₂ to HfO₂, which should shift nothing, yet its vacuum step lies 0.26 ± 0.05 V from that of the stack with no layer, for an unknown cause. So the zero of these shifts is unsure by about that much, and those from the blank were mostly more negative than the measured ones.", "threshold_shift_of_all_cells_V": {"mean": -1.198, "standard_error": 0.087, "cells": 123, "mean_from_the_stack_with_no_layer": -0.944}, "r2SCAN": {"vacuum_step_hafnia_less_silica_eV": -1.932, "slab_gap_eV": 3.328, "highest_filled_state_shares": {"O": 0.68, "Si": 0.01, "Hf": 0.0, "Tl": 0.26, "Ba": 0.05}, "lowest_empty_state_shares": {"O": 0.39, "Si": 0.0, "Hf": 0.6, "Tl": 0.0, "Ba": 0.0}, "threshold_shift_V": 0.272, "largest_force_left_eV_per_angstrom": 0.112, "dopants": {"Ba": {"effective_coordination_number": 4.22, "oxygen_bond_angstrom": 2.636, "share_of_its_oxygens_on_Si": 0.41, "share_of_its_oxygens_on_Hf": 0.59}, "Tl": {"effective_coordination_number": 3.71, "oxygen_bond_angstrom": 2.638, "share_of_its_oxygens_on_Si": 0.44, "share_of_its_oxygens_on_Hf": 0.62}}, "Si_O_Si_bridges": 46, "oxygens_on_one_Si": 5, "O_O_bonds": 0}, "structure_from_the_learned_potentials": {"cell_angstrom": [10.5, 10.5, 29.0], "elements": "O O O O O O Si O O O O Si O Si O O O O O O Si Si O O O Si O O Si Si O O Si O O O Si Si O O O Si O Si O Si O O O O O Si Si Si O O Si Si O Si O Si O Si O O O Si O O O Si O Hf Hf O O Hf O Hf Hf O O Hf O O Hf O O O O O Hf Hf Hf O O O O O O Hf O Hf O O O Hf O Hf O Hf Hf Hf O O Hf O O O O O O Hf O O O O O O O O Hf O O O Hf Hf O O Hf Hf O O Tl O Tl Ba Ba O Tl O O O O Ba Tl Ba", "tags": "01110010100100101010101110010100001011001011010001100111001001001101110112221122112222222111111122212222122211122111112121111222112112212122211111111111111111", "positions_angstrom": [[5.513, 0.102, 5.33], [9.542, 0.792, 9.628], [0.962, 7.765, 10.74], [5.93, 7.304, 10.456], [1.048, 9.253, 6.093], [4.401, 6.578, 8.218], [4.313, 3.203, 9.377], [0.268, 1.223, 5.289], [5.176, 0.765, 12.194], [9.171, 1.807, 7.275], [7.974, 6.078, 5.161], [4.372, 1.755, 13.226], [6.774, 4.021, 6.139], [9.333, 6.546, 7.902], [8.843, 1.006, 12.221], [2.059, 8.61, 8.407], [9.428, 9.182, 11.144], [5.366, 3.629, 8.221], [9.332, 6.877, 9.486], [2.837, 3.448, 8.78], [4.824, 7.883, 9.346], [8.251, 4.642, 5.939], [4.634, 4.181, 10.632], [9.379, 6.642, 12.042], [4.216, 1.757, 10.094], [6.03, 10.327, 8.344], [4.247, 4.987, 6.176], [4.431, 9.512, 10.176], [10.263, 1.562, 8.427], [2.015, 7.277, 9.615], [8.074, 7.434, 7.348], [4.642, 2.486, 5.922], [9.298, 1.867, 5.655], [9.106, 3.44, 5.217], [0.224, 2.502, 13.318], [2.879, 0.58, 5.829], [5.021, 0.433, 10.595], [1.506, 3.97, 9.543], [4.71, 0.629, 7.803], [7.489, 8.835, 5.234], [5.004, 3.355, 13.151], [4.408, 0.924, 6.213], [1.518, 5.622, 9.412], [9.072, 2.178, 13.352], [7.22, 0.104, 7.29], [5.093, 4.621, 12.083], [5.75, 8.758, 8.107], [9.016, 5.047, 7.328], [2.831, 7.26, 6.273], [0.823, 0.768, 11.483], [4.584, 1.12, 14.651], [1.318, 0.357, 6.209], [1.547, 7.996, 7.0], [1.346, 2.169, 12.145], [4.398, 6.04, 12.538], [1.483, 3.467, 11.148], [7.268, 7.373, 5.914], [4.265, 6.544, 6.596], [6.454, 0.453, 9.793], [5.257, 3.793, 6.608], [1.049, 0.831, 7.746], [5.854, 6.921, 12.038], [5.643, 7.14, 5.954], [7.098, 10.354, 5.678], [2.777, 1.934, 12.873], [3.456, 7.348, 10.258], [0.276, 7.023, 7.282], [9.79, 0.249, 11.119], [6.567, 5.357, 12.059], [0.271, 3.083, 8.936], [8.124, 0.929, 5.017], [9.841, 7.602, 10.888], [9.506, 1.688, 19.794], [0.473, 1.817, 23.553], [0.474, 7.072, 23.551], [5.726, 2.97, 23.974], [0.197, 10.077, 17.892], [5.751, 3.51, 18.291], [9.227, 8.221, 23.975], [9.224, 9.657, 22.447], [0.455, 0.332, 19.758], [9.134, 5.096, 20.258], [2.219, 8.219, 23.977], [7.473, 7.073, 23.556], [7.473, 0.568, 21.966], [3.973, 0.567, 21.964], [2.224, 4.406, 22.454], [5.724, 8.221, 23.983], [9.224, 5.779, 23.924], [5.745, 4.665, 20.293], [4.255, 2.343, 19.045], [5.404, 7.281, 19.728], [5.848, 8.817, 18.47], [9.202, 8.732, 17.996], [7.745, 0.708, 19.865], [0.733, 4.495, 18.299], [7.477, 3.294, 22.159], [3.974, 5.819, 21.969], [0.477, 5.81, 21.971], [8.698, 7.976, 16.192], [0.475, 3.284, 22.162], [3.973, 7.07, 23.555], [5.721, 0.53, 23.921], [2.223, 9.655, 22.446], [3.989, 4.852, 18.168], [0.474, 8.534, 22.152], [2.226, 5.777, 23.925], [5.725, 4.41, 22.45], [2.472, 3.04, 16.537], [3.818, 0.517, 19.775], [2.293, 6.975, 19.528], [5.723, 9.658, 22.452], [9.227, 4.408, 22.453], [7.333, 5.949, 19.871], [7.646, 7.527, 18.661], [8.608, 4.888, 15.822], [2.426, 3.412, 18.439], [5.742, 10.146, 20.252], [2.222, 2.966, 23.982], [6.084, 3.082, 16.382], [3.974, 3.293, 22.165], [10.329, 7.239, 18.597], [2.312, 4.518, 20.358], [3.899, 5.956, 19.895], [7.492, 10.068, 18.153], [9.223, 0.527, 23.919], [3.975, 8.541, 22.166], [0.473, 0.56, 21.968], [6.269, 5.556, 15.071], [7.029, 2.334, 19.12], [7.473, 5.82, 21.971], [9.234, 9.637, 20.233], [7.314, 6.524, 16.512], [9.224, 2.969, 23.979], [5.722, 5.779, 23.924], [4.173, 9.948, 18.125], [7.474, 1.824, 23.549], [0.56, 5.807, 19.752], [7.473, 8.541, 22.165], [2.222, 0.525, 23.918], [3.973, 1.82, 23.55], [7.255, 3.812, 14.943], [2.232, 9.884, 20.373], [8.347, 1.762, 14.73], [1.975, 7.833, 17.215], [6.202, 8.041, 13.068], [8.361, 4.475, 10.599], [2.56, 0.651, 16.203], [6.743, 9.894, 14.624], [8.354, 3.61, 13.092], [9.468, 2.872, 17.496], [5.853, 7.951, 16.663], [2.018, 6.603, 14.665], [6.998, 5.159, 18.031], [1.924, 1.527, 18.997], [10.386, 5.598, 14.041], [2.825, 8.204, 13.2], [3.735, 5.017, 15.367]]}, "structure_after_r2SCAN": {"cell_angstrom": [10.5, 10.5, 29.0], "elements": "O O O O O O Si O O O O Si O Si O O O O O O Si Si O O O Si O O Si Si O O Si O O O Si Si O O O Si O Si O Si O O O O O Si Si Si O O Si Si O Si O Si O Si O O O Si O O O Si O Hf Hf O O Hf O Hf Hf O O Hf O O Hf O O O O O Hf Hf Hf O O O O O O Hf O Hf O O O Hf O Hf O Hf Hf Hf O O Hf O O O O O O Hf O O O O O O O O Hf O O O Hf Hf O O Hf Hf O O Tl O Tl Ba Ba O Tl O O O O Ba Tl Ba", "tags": "01110010100100101010101110010100001011001011010001100111001001001101110112221122112222222111111122212222122211122111112121111222112112212122211111111111111111", "positions_angstrom": [[5.513, 0.102, 5.33], [9.546, 0.774, 9.612], [0.976, 7.729, 10.75], [5.952, 7.284, 10.43], [1.048, 9.253, 6.093], [4.401, 6.578, 8.218], [4.312, 3.192, 9.371], [0.268, 1.223, 5.289], [5.237, 0.774, 12.17], [9.171, 1.807, 7.275], [7.974, 6.078, 5.161], [4.428, 1.75, 13.204], [6.774, 4.021, 6.139], [9.333, 6.546, 7.902], [8.908, 0.974, 12.206], [2.059, 8.61, 8.407], [9.477, 9.174, 11.128], [5.366, 3.629, 8.221], [9.34, 6.876, 9.48], [2.837, 3.448, 8.78], [4.838, 7.882, 9.342], [8.251, 4.642, 5.939], [4.635, 4.164, 10.627], [9.362, 6.644, 12.034], [4.217, 1.746, 10.087], [6.03, 10.327, 8.344], [4.247, 4.987, 6.176], [4.454, 9.508, 10.169], [10.263, 1.562, 8.427], [2.026, 7.271, 9.61], [8.074, 7.434, 7.348], [4.642, 2.486, 5.922], [9.298, 1.867, 5.655], [9.106, 3.44, 5.217], [0.297, 2.458, 13.307], [2.879, 0.58, 5.829], [5.039, 0.43, 10.585], [1.509, 3.972, 9.534], [4.71, 0.629, 7.803], [7.489, 8.835, 5.234], [5.082, 3.34, 13.133], [4.408, 0.924, 6.213], [1.521, 5.619, 9.4], [9.146, 2.157, 13.31], [7.22, 0.104, 7.29], [5.137, 4.61, 12.056], [5.75, 8.758, 8.107], [9.016, 5.047, 7.328], [2.831, 7.26, 6.273], [0.878, 0.764, 11.43], [4.62, 1.076, 14.612], [1.318, 0.357, 6.209], [1.547, 7.996, 7.0], [1.4, 2.157, 12.112], [4.439, 6.021, 12.51], [1.504, 3.476, 11.142], [7.268, 7.373, 5.914], [4.265, 6.544, 6.596], [6.466, 0.462, 9.782], [5.257, 3.793, 6.608], [1.049, 0.831, 7.746], [5.892, 6.9, 12.009], [5.643, 7.14, 5.954], [7.098, 10.354, 5.678], [2.839, 1.932, 12.827], [3.463, 7.354, 10.257], [0.276, 7.023, 7.282], [9.84, 0.234, 11.092], [6.613, 5.336, 12.022], [0.274, 3.074, 8.944], [8.124, 0.929, 5.017], [9.852, 7.59, 10.882], [9.623, 1.64, 19.617], [0.594, 1.763, 23.358], [0.595, 7.018, 23.356], [5.847, 2.916, 23.78], [0.328, 10.024, 17.691], [5.857, 3.467, 18.102], [9.348, 8.168, 23.781], [9.346, 9.603, 22.252], [0.574, 0.294, 19.56], [9.251, 5.04, 20.061], [2.34, 8.166, 23.782], [7.594, 7.019, 23.361], [7.594, 0.514, 21.772], [4.094, 0.514, 21.769], [2.345, 4.352, 22.259], [5.845, 8.167, 23.789], [9.345, 5.725, 23.73], [5.86, 4.617, 20.11], [4.36, 2.311, 18.861], [5.52, 7.23, 19.544], [5.96, 8.785, 18.303], [9.317, 8.694, 17.801], [7.862, 0.669, 19.671], [0.87, 4.497, 18.081], [7.598, 3.24, 21.965], [4.095, 5.765, 21.774], [0.598, 5.757, 21.777], [8.8, 7.952, 16.006], [0.596, 3.231, 21.967], [4.094, 7.016, 23.361], [5.842, 0.476, 23.726], [2.344, 9.601, 22.251], [4.105, 4.824, 17.982], [0.595, 8.481, 21.958], [2.348, 5.724, 23.731], [5.846, 4.356, 22.255], [2.588, 3.043, 16.336], [3.932, 0.484, 19.575], [2.408, 6.937, 19.405], [5.844, 9.604, 22.257], [9.348, 4.354, 22.258], [7.445, 5.906, 19.68], [7.766, 7.492, 18.484], [8.655, 4.884, 15.654], [2.541, 3.378, 18.238], [5.859, 10.1, 20.066], [2.343, 2.913, 23.787], [6.169, 3.051, 16.206], [4.095, 3.239, 21.97], [10.445, 7.207, 18.412], [2.429, 4.455, 20.164], [4.015, 5.904, 19.717], [7.61, 10.029, 17.957], [9.344, 0.473, 23.725], [4.096, 8.487, 21.972], [0.594, 0.507, 21.773], [6.316, 5.561, 14.942], [7.141, 2.286, 18.92], [7.594, 5.766, 21.777], [9.358, 9.591, 20.034], [7.413, 6.498, 16.349], [9.345, 2.915, 23.784], [5.843, 5.725, 23.729], [4.29, 9.918, 17.939], [7.595, 1.77, 23.354], [0.669, 5.764, 19.558], [7.594, 8.488, 21.97], [2.343, 0.471, 23.723], [4.094, 1.766, 23.355], [7.287, 3.825, 14.762], [2.348, 9.857, 20.176], [8.41, 1.772, 14.685], [2.139, 7.895, 17.148], [6.231, 8.027, 13.033], [8.382, 4.426, 10.506], [2.514, 0.648, 16.016], [6.799, 9.901, 14.572], [8.439, 3.577, 12.979], [9.542, 2.877, 17.327], [5.934, 7.921, 16.508], [2.069, 6.739, 14.539], [7.103, 5.118, 17.862], [2.034, 1.48, 18.761], [10.484, 5.623, 13.968], [2.875, 8.302, 13.04], [3.792, 5.16, 15.267]]}, "run_times": ["melt and quench of 2 cells with the learned potential PET-MAD, 64 runs (158 atoms): 1,939 to 5,186 s each on 4 vCPUs (AMD EPYC, Intel Xeon).", "r²SCAN relaxation, 123 runs (158 atoms): 122 to 1,612 s each on 16 vCPUs (AMD EPYC, Intel Xeon).", "HSE06 single point, 4 runs (158 atoms): 371 to 1,193 s each on 16 vCPUs (AMD EPYC, Intel Xeon)."]}